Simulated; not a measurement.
{"property": "how strain changes a hop's barrier", "host": "silicon", "formula": "Si", "defect": "As on a site of Si paired with a vacancy of Si", "symbol": "As_Si–v_Si", "method": "Plane-wave PAW DFT, in a supercell of 256 sites with one k-point away from Γ, Gaussian smearing of 0.01 eV and no symmetry, at 0 K and without vibrations, dispersion or spin–orbit coupling. The starts are the lowest form and the highest saddle of the lowest path for long-range travel that a search with elastic bands had found in r²SCAN, without strain and with an older build. That path keeps the vacancy within 4.6 Å of the guest. r²SCAN relaxed the atoms to 0.005 eV/Å without strain, and to 0.01 at each strain of the series. The saddle, to twice those forces, came from a minimum-mode search that tested its curvature and order once but not its ends, and was mostly followed by relaxations across that mode and our own Newton steps along it. HSE06, PBEsol and DD-r²SCAN each moved the atoms again, without strain. Each method has its own lattice and elastic constants, and its cutoff's middle is 450 eV in r²SCAN, 390 eV in HSE06, 390 eV in PBEsol and 450 eV in DD-r²SCAN. DD-r²SCAN is a dielectric-dependent global hybrid on r²SCAN, whose 8.5% of exact exchange is the inverse of r²SCAN's optical permittivity. Each relaxed cell was searched for lower electronic states, with an open shell's net spin held. A strained one starts from the unstrained structure and magnetic order, so another form may come lower under strain. Dipoles come from the stress less the perfect supercell's, averaged over the defect's own symmetry.", "known_error": "This kind missed its check against measurements. The main methods missed five measured migration volumes, all small, by 93% of their mean size on average. Only one was in a host with a gap, germanium, where r²SCAN has the right sign but over twice the size. No saddle's anisotropy was checked. A migration volume can depend on the supercell's size, mostly in oxides and Ge. In r²SCAN a larger supercell changed 13 of 77 migration volumes by over 10% and 0.5 Å³, with a median of 19% among those. Ten of them were among the 32 in oxides, and two among the five in Ge.", "definitions": "Strain and stress are positive in tension. The conventional cell's a lies along x and its b in the plane of x and y, and tensors are listed as xx, yy, zz, yz, xz and xy. The elastic dipole is minus the formation energy's slope in the strain, with the atoms' chemical potentials fixed. The relaxation volume is that energy's slope in the pressure, where 1 Å³ is 6.24 meV/GPa. It's the crystal's change of volume at a fixed number of sites. An atom's listed neighbours are only its nearest, and may leave out bonds that are over about a tenth longer. So these volumes and the series leave out the new site that a vacancy's atom may take elsewhere, which its formation volume and enthalpy would include. The barrier is the saddle's energy over the lowest form's, which needn't lie beside it, and leaves out the defect's formation. The migration dipole is the saddle's less the mean over the lowest form's orientations, and a positive migration volume means that pressure raises the barrier. Under biaxial strain the crystal is a film on the named plane with a free face, and under uniaxial stress a bar along the named direction with free sides, both by linear elasticity. Slopes are for the printed orientation under each equivalent plane or direction. The series takes at each sign the one that lowers the energy most, as if the defect could turn, and does so for the form and the saddle separately, so it gives the easiest copy of this hop, which needn't be enough for long-range travel. The barrier's slopes hold only while a strain splits the lowest form's orientations by less than kT.", "notes": ["Another saddle on the path lay within 0.15 eV of this one, and could become the highest under strain.", "This charge needn't be the stable one at a given Fermi level.", "PBEsol has no value for the saddle, since its run didn't finish."], "host_crystal": {"space_group": "Fd-3m", "a_b_c_Å": {"r²SCAN": [5.444, 5.444, 5.444], "HSE06": [5.439, 5.439, 5.439], "PBEsol": [5.432, 5.432, 5.432], "DD-r²SCAN": [5.438, 5.438, 5.438]}, "volume_per_atom_Å3": {"r²SCAN": 20.17, "HSE06": 20.11, "PBEsol": 20.04, "DD-r²SCAN": 20.1}, "bulk_modulus_GPa": {"r²SCAN": 97, "HSE06": 98, "PBEsol": 94, "DD-r²SCAN": 99}, "elastic_constants_in_r²SCAN_GPa": {"C11": 168, "C12": 61, "C44": 81}, "band_gap_eV": {"r²SCAN": 0.77, "HSE06": 1.14, "PBEsol": 0.47, "DD-r²SCAN": 1.13}, "gap_under_pressure_meV_per_GPa": {"r²SCAN": -17.7, "HSE06": -17.8, "PBEsol": -18.8, "DD-r²SCAN": -17.0}}, "lowest_form": {"charge": 0, "net_spin_μB": 1, "structure_in_r²SCAN": {"point_group_within_0.04_Å": "m", "in_words": "One As has 3 Si at 2.40 to 2.41 Å, and lies 0.16 Å from a site of Si, which in the perfect crystal has 4 neighbours at a mean 2.36 Å. A site of Si, which in the perfect crystal has 4 neighbours at a mean 2.36 Å, is empty, with 2 Si at 2.03 Å, 1 As at 2.20 Å and 1 Si at 2.40 Å from its middle. The host's other largest moves are Si by 0.43 Å and Si by 0.43 Å. The largest moments, in μB, are 0.46 on Si.", "nearest_atoms_Å": ["As 0.63 0.65 0.63", "Si 0.40 -2.02 -1.71", "Si -1.71 -2.02 0.40", "Si -2.02 0.73 -2.02", "Si -0.57 2.11 2.10", "Si 2.10 2.11 -0.57", "Si 2.09 -0.59 2.09"]}, "Bader_charges_and_volumes_in_r²SCAN": "As -0.92 e and 29.0 Å³", "elastic_dipole_eV": {"r²SCAN": [-11.2, -2.2, -11.2, 2.0, 9.5, 2.0], "HSE06": [-12.6, -2.8, -12.6, 2.0, 10.3, 2.0], "PBEsol": [-13.9, -6.4, -13.9, 2.5, 8.9, 2.5], "DD-r²SCAN": [-11.8, -2.1, -11.8, 2.0, 10.0, 2.0]}, "relaxation_volume_Å3": {"r²SCAN": -13.6, "HSE06": -15.2, "PBEsol": -19.5, "DD-r²SCAN": -13.8}}, "saddle": {"charge": 0, "net_spin_μB": 1, "structure_in_r²SCAN": {"point_group_within_0.04_Å": "1", "in_words": "One As has 4 Si at 2.40 to 2.43 Å, and lies on a site of Si, which in the perfect crystal has 4 neighbours at a mean 2.36 Å. One Si lies between the sites, with 6 Si at 2.62 to 2.85 Å. A site of Si, which in the perfect crystal has 4 neighbours at a mean 2.36 Å, is empty, with 3 Si at 2.08 to 2.16 Å from its middle. A site of Si, which in the perfect crystal has 4 neighbours at a mean 2.36 Å, is empty, with 3 Si at 2.11 to 2.19 Å from its middle. The host's other largest moves are Si by 0.33 Å, Si by 0.32 Å and Si by 0.32 Å. The largest moments, in μB, are 0.22 on Si and 0.11 on Si.", "nearest_atoms_Å": ["Si 0.19 -0.83 -0.59", "As -0.53 2.55 1.57", "Si -1.66 0.94 0.15", "Si 1.98 -0.17 1.33", "Si 1.98 -2.69 -1.22", "Si -1.66 -1.57 -2.35", "Si 0.88 0.97 -2.36", "Si -0.53 -2.74 1.40", "Si 0.89 1.17 2.93", "Si -1.91 3.96 2.96", "Si 0.89 3.92 0.16"]}, "Bader_charges_and_volumes_in_r²SCAN": "As -1.21 e and 27.7 Å³; Si +0.23 e and 19.2 Å³", "elastic_dipole_eV": {"r²SCAN": [-16.4, -14.0, -13.0, 8.0, -6.6, 5.4], "HSE06": [-17.2, -15.0, -14.1, 8.3, -6.9, 5.2], "DD-r²SCAN": [-16.6, -14.7, -13.5, 8.3, -7.0, 5.3]}, "relaxation_volume_Å3": {"r²SCAN": -23.9, "HSE06": -25.2, "DD-r²SCAN": -24.2}}, "hop": {"largest_moves_between_its_ends": "Si by (-1.1, 1.3, -1.2) Å and Si by (-1.0, 1.3, 1.0) Å", "barrier_eV": {"r²SCAN": 1.14, "HSE06": 1.16, "DD-r²SCAN": 1.21}, "migration_dipole_eV": {"r²SCAN": [-8.2, -5.8, -4.8, 8.0, -6.6, 5.4], "HSE06": [-7.9, -5.7, -4.8, 8.3, -6.9, 5.2], "DD-r²SCAN": [-8.1, -6.1, -4.9, 8.3, -7.0, 5.3]}, "migration_volume_Å3": {"r²SCAN": -10.4, "HSE06": -10.0, "DD-r²SCAN": -10.3}, "slopes_of_the_barrier": {"meV_per_%_of_biaxial_strain": {"(0 0 1)": {"r²SCAN": 104, "HSE06": 100, "DD-r²SCAN": 106}, "(0 1 0)": {"r²SCAN": 88, "HSE06": 84, "DD-r²SCAN": 85}, "(1 0 0)": {"r²SCAN": 46, "HSE06": 46, "DD-r²SCAN": 52}}, "meV_per_%_of_strain_under_uniaxial_stress": {"[1 1 0]": {"r²SCAN": -9, "HSE06": -9, "DD-r²SCAN": -6}, "[1 -1 0], [0 1 -1]": {"r²SCAN": 107, "HSE06": 106, "DD-r²SCAN": 109}, "[1 0 -1]": {"r²SCAN": -29, "HSE06": -35, "DD-r²SCAN": -35}, "[0 1 1]": {"r²SCAN": -64, "HSE06": -66, "DD-r²SCAN": -64}, "[1 0 1]": {"r²SCAN": 111, "HSE06": 113, "DD-r²SCAN": 115}}}, "classical_rates_with_an_assumed_prefactor_of_1e13_per_s": {"at_400_°C": {"log10_of_hops_per_s": {"r²SCAN": 4.4, "HSE06": 4.3, "DD-r²SCAN": 4.0}, "factor_at_1_GPa_of_pressure": {"r²SCAN": 3.0, "HSE06": 2.9, "DD-r²SCAN": 3.0}, "range_of_the_methods_in_decades": 0.5}, "at_1000_°C": {"log10_of_hops_per_s": {"r²SCAN": 8.5, "HSE06": 8.4, "DD-r²SCAN": 8.2}, "factor_at_1_GPa_of_pressure": {"r²SCAN": 1.8, "HSE06": 1.8, "DD-r²SCAN": 1.8}, "range_of_the_methods_in_decades": 0.2}}}, "agreement_of_the_methods": "Each of the defect's volumes and slopes has 3 to 4 methods. Of the 11 that aren't close to zero, they agree on every sign, and their range is a median 5% of the largest size.", "series_in_r²SCAN": {"hydrostatic_pressure": {"volume_change_%": [-1.5, 0.0, 1.5], "pressure_GPa": [1.5, 0.0, -1.4], "lowest_form": {"change_in_formation_energy_meV": [-137, 0, 109], "mean_distance_from_As_to_its_3_nearest_Si_Å": [2.392, 2.401, 2.411], "mean_distance_from_an_empty_site_of_Si_to_its_neighbours_Å": [2.116, 2.163, 2.213]}, "saddle": {"change_in_formation_energy_meV": [-226, 0, 207], "mean_distance_from_As_to_its_4_nearest_Si_Å": [2.405, 2.416, 2.428], "mean_distance_from_an_empty_site_of_Si_to_its_neighbours_less_any_that_has_left_its_site_Å": [2.117, 2.138, 2.162]}, "barrier_eV": [1.053, 1.142, 1.24]}, "biaxial_strain_on_(0 0 1)_unless_another_is_named": {"strain_%": [-2.0, -1.0, 0.0, 1.0, 2.0], "stress_GPa": [-3.91, -1.9, 0.0, 1.78, 3.46], "volume_change_per_unit_strain": 1.27, "lowest_form": {"plane": ["(0 1 0)", "(0 1 0)", null, "(0 0 1)", "(0 0 1)"], "change_in_formation_energy_meV": [-521, -235, 0, 34, 36], "mean_distance_from_As_to_its_3_nearest_Si_Å": [2.389, 2.394, 2.401, 2.41, 2.419], "mean_distance_from_an_empty_site_of_Si_to_its_neighbours_Å": [2.098, 2.127, 2.163, 2.203, 2.245]}, "saddle": {"plane": ["(0 0 1)", "(0 0 1)", null, "(1 0 0)", "(1 0 0)"], "change_in_formation_energy_meV": [-533, -238, 0, 138, 245], "mean_distance_from_As_to_its_4_nearest_Si_Å": [2.398, 2.407, 2.416, 2.426, 2.436], "mean_distance_from_an_empty_site_of_Si_to_its_neighbours_less_any_that_has_left_its_site_Å": [2.088, 2.112, 2.138, 2.155, 2.176]}, "barrier_eV": [1.13, 1.14, 1.142, 1.246, 1.351]}, "uniaxial_stress_along_[1 1 0]_unless_another_is_named": {"strain_%": [-1.0, 0.0, 1.0], "stress_GPa": [-1.76, 0.0, 1.69], "volume_change_per_unit_strain": 0.59, "lowest_form": {"direction": ["[1 0 -1]", null, "[1 0 1]"], "change_in_formation_energy_meV": [-212, 0, -12], "mean_distance_from_As_to_its_3_nearest_Si_Å": [2.395, 2.401, 2.401], "mean_distance_from_an_empty_site_of_Si_to_its_neighbours_Å": [2.145, 2.163, 2.179]}, "saddle": {"direction": ["[1 0 1]", null, "[0 1 1]"], "change_in_formation_energy_meV": [-173, 0, -19], "mean_distance_from_As_to_its_4_nearest_Si_Å": [2.411, 2.416, 2.421], "mean_distance_from_an_empty_site_of_Si_to_its_neighbours_less_any_that_has_left_its_site_Å": [2.133, 2.138, 2.151]}, "barrier_eV": [1.181, 1.142, 1.135]}}, "run_times": ["r²SCAN relaxation and search for lower states of the perfect supercell, in the DFT code (256 atoms): 158 s on 16 vCPUs (AMD EPYC).", "r²SCAN relaxation and search for lower states, in the DFT code (255 atoms): 673 s on 16 vCPUs (AMD EPYC).", "r²SCAN relaxations and searches for lower states under strain of the perfect supercell, in the DFT code, 7 runs (256 atoms): 170 to 340 s each on 16 vCPUs (AMD EPYC).", "r²SCAN relaxations and searches for lower states under strain, in the DFT code (255 atoms): 1,602 s on 16 vCPUs (AMD EPYC).", "r²SCAN saddle search and search for lower states, in the DFT code (255 atoms): 1,759 s on 16 vCPUs (AMD EPYC).", "r²SCAN saddle searches and searches for lower states under strain, in the DFT code (255 atoms): 4,259 s on 16 vCPUs (AMD EPYC).", "HSE06 relaxation and search for lower states of the perfect supercell, in the DFT code (256 atoms): 30 s on one H200.", "HSE06 relaxation and search for lower states, in the DFT code (255 atoms): 44 s on one H200.", "HSE06 saddle search and search for lower states, in the DFT code (255 atoms): 70 s on one H200.", "PBEsol relaxation and search for lower states of the perfect supercell, in the DFT code (256 atoms): 60 s on 16 vCPUs (AMD EPYC).", "PBEsol relaxation and search for lower states, in the DFT code (255 atoms): 130 s on 16 vCPUs (AMD EPYC).", "PBEsol saddle search and search for lower states, in the DFT code, 2 runs (255 atoms): 1,960 to 2,560 s each on 16 vCPUs (AMD EPYC).", "DD-r²SCAN relaxation and search for lower states of the perfect supercell, in the DFT code (256 atoms): 47 s on one H200.", "DD-r²SCAN relaxation and search for lower states, in the DFT code (255 atoms): 63 s on one H100.", "DD-r²SCAN saddle search and search for lower states, in the DFT code (255 atoms): 125 s on one H200."]}